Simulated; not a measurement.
{"subject": "Diffusion of one In adatom on Al(111)", "series": ["Adatoms on Al(111), in which the adatom changes", "In adatoms on metals' close-packed faces, in which the substrate's metal changes"], "substrate": "The cell has Al₆₄ and one adatom, in 11.28 × 11.28 Å at 60°, and is 22.4 Å high. It was cut from the fcc crystal (a = 3.990 Å in r²SCAN+rVV10), with close-packed rows along x, and its lowest 32 atoms are held. The clean slab was relaxed in each semilocal method, also from one random shake, which found nothing lower by over 0.02 eV. No other reconstruction was tried, whatever the real face does.", "method": {"r²SCAN+rVV10": "Plane-wave PAW in the DFT code, with a cutoff of 450 eV (the middle of a smooth one), 3 × 3 k-points centred on Γ, Gaussian smearing of 0.15 eV extrapolated to zero, and a dipole correction. Sites and saddles were run without spin, unless a test of each found a lower magnetic state. Each site and saddle is converged to 0.03 eV/Å on DFT's own forces, and each saddle's DFT curvature along its path is negative or nearly zero, unless a doubt says otherwise. Forces had an SCF tolerance of 1e-6 eV an atom, which is looser than the default. Each energy had the default, and the program's search for lower electronic states.", "PBEsol": "Converged in the same way at its own lattice constant (+0.6%), with a cutoff of 420 eV. Its points began at r²SCAN+rVV10's, and it had no search of its own for other sites or paths.", "RPBE": "Converged in the same way at its own lattice constant (+1.9%), with a cutoff of 420 eV. Its points began at r²SCAN+rVV10's, and it had no search of its own for other sites or paths.", "search": "The learned potential PET-MAD-S v1.6.0, corrected to this case's 12 r²SCAN+rVV10 points, proposed the structures. From 6 unlike places it found 2 sites and traced 1 path between sites, and 4 exchanges with one surface atom, of which DFT followed the lowest if it came within about 0.6 eV of the hops. Every energy here is DFT's, but which sites a saddle joins, and the stability of each point in other directions, rest on that corrected potential. An exchange that DFT didn't follow can still end far below the adatom's lowest site.", "left_out": "The energies have no zero-point or thermal part, and no spin–orbit coupling. The cell is neutral, and the surface has no defects but those named."}, "known_errors": ["Against 87 measured barriers on flat faces, mostly of metals, r²SCAN+rVV10's median error is 26% (0.08 eV), more often too high than too low, which misses our mark of 20%. Between cases that share an adatom or a substrate and differ by over 0.1 eV, it has the right order in 169 of 186 pairs, with a mean error of 47% of the mean difference. The measurements have errors too, and those of different laboratories sometimes differ severalfold. On the 67 that all three have, the median errors are 25% in r²SCAN+rVV10, 26% in PBEsol and 19% in RPBE.", "Against 26 measured adsorption energies of metal atoms, nearly all on metals, r²SCAN+rVV10's median error is 26% (0.53 eV; always guessing the measured median gives 15%), and it binds too strongly in 21. That misses our mark of 10%.", "A harder search from other starts, begun on another potential, was made for 24 random cases of this sort. It changed none of 31 barriers by over 0.03 eV, and 2 more had a value in only one of the searches. Rearranged structures are only met by chance, and it met one over 0.1 eV below the usual search's lowest in 1 of those cases. In one its lowest site was 1.6 eV (20%) higher.", "In 15 random cases on flat metals, two more layers with a finer k-mesh and more vacuum changed barriers by a mean of 0.01 eV (2% of their mean size) and at most 0.03 eV, and adsorption energies by a mean of 0.04 eV (1% or less of their mean size) and at most 0.14 eV. In 1 case the larger cell gave no barrier. In one more the two cells' lowest sites were unlike structures, 2.8 eV apart.", "In 11 random cases on flat metals, a wider cell changed barriers by a mean of 0.01 eV (3% of their mean size) and at most 0.07 eV, and adsorption energies by a mean of 0.04 eV (1% of their mean size) and at most 0.11 eV. In one more the two cells' lowest sites were unlike structures, 1.1 eV apart."], "meanings": "An adsorption energy is from the clean slab and the free atom, and is negative where the atom binds. A barrier for hopping is the highest saddle on the lowest route that was found from the adatom's lowest site to a copy of it, less that site's energy. A structure counts as rearranged, and not as a site, if an atom of the slab has left its place, or if the adatom lies over 2 Å below where it would touch the slab from above (by covalent radii).", "energies_eV": {"barrier for hopping, in the easiest direction": {"r²SCAN+rVV10": 0.036, "PBEsol": 0.031, "RPBE": 0.029}, "adsorption energy": {"r²SCAN+rVV10": -2.408, "PBEsol": -2.51, "RPBE": -1.915}}, "agreement_between_methods": ["The barrier for hopping spans 0.007 eV among these 3 methods, or 22% of their mean size.", "The adsorption energy spans 0.595 eV among these 3 methods, or 26% of their mean size.", "They agree on the sign of each energy that more than one of them gives."], "rates_per_second": {"about": "At 25, 100, 250 and 400 °C, for crossing one copy of that saddle from the site that its barrier counts from, by transition-state theory with no tunnelling or recrossing. Every method takes r²SCAN+rVV10's prefactors, which treat the adatom alone, on a held slab, as a quantum harmonic oscillator. The prefactors haven't been checked against measurements, and an error of 0.1 eV in a barrier changes a rate 49-fold at 25 °C and 5.6-fold at 400 °C.", "hopping, in the easiest direction": {"prefactor": "1.0e12, 1.0e12, 1.0e12, 1.0e12 (from vibrations of 1.3, 1.4 and 2.8 THz at the site, and 1.8 and 2.8 THz across the saddle)", "note": "The barrier is under 3 kT from 25 °C in r²SCAN+rVV10, PBEsol and RPBE. The motion is then no longer by separate hops, and the rate is only a scale.", "r²SCAN+rVV10": "2.5e11, 3.2e11, 4.5e11, 5.4e11", "PBEsol": "3.0e11, 3.8e11, 5.0e11, 5.8e11", "RPBE": "3.2e11, 4.0e11, 5.2e11, 6.0e11", "fastest_over_slowest": "1.3, 1.2, 1.2, 1.1"}}, "routes_in_r²SCAN+rVV10": {"barrier for hopping, in the easiest direction": "Routes of this height span the whole plane. On the corrected potential one of them has 2 moves, of 1.6 and 1.6 Å, and advances by (1.4, 2.4) Å."}, "sites_and_saddles_in_r²SCAN+rVV10": {"lowest site": {"place": "an hcp hollow (above an atom of the second layer)", "nearest_neighbours_A": "1 Al at 2.87, 1 Al at 2.88, 1 Al at 2.89", "height_over_the_clean_slab's_outermost_atom_A": 2.27, "most_displaced_atom_of_the_slab": "Al, by 0.09 Å", "adatom's_Hirshfeld_moment_muB": 0.0, "change_in_the_work_function_eV": -0.05, "atoms_around_the_adatom_A": "In 0.00 0.00 0.00; Al 0.03 -1.68 -2.33; Al -1.45 0.87 -2.33; Al 1.49 0.86 -2.32; Al -2.81 -1.62 -2.26; Al 2.87 -1.62 -2.26; Al 0.02 3.30 -2.26"}, "saddle of the hop": {"energy_over_the_lowest_site_eV": 0.036, "place": "a bridge", "nearest_neighbours_A": "2 Al at 2.82, 1 Al at 3.18", "height_over_the_clean_slab's_outermost_atom_A": 2.27, "most_displaced_atom_of_the_slab": "Al, by 0.15 Å", "adatom's_Hirshfeld_moment_muB": 0.0, "change_in_the_work_function_eV": -0.04, "adatom's_rough_share_of_the_motion_along_the_path": 0.97, "atoms_around_the_adatom_A": "In 0.00 0.00 0.00; Al -0.63 1.39 -2.37; Al 0.90 -1.24 -2.37; Al -1.96 -1.13 -2.23; Al 2.21 1.28 -2.23; Al -3.43 1.31 -2.28; Al -0.58 -3.62 -2.28"}, "other site 1": {"energy_over_the_lowest_site_eV": 0.024, "place": "an fcc hollow (above no atom of the second layer)", "nearest_neighbours_A": "1 Al at 2.88, 1 Al at 2.89, 1 Al at 2.90", "height_over_the_clean_slab's_outermost_atom_A": 2.3, "most_displaced_atom_of_the_slab": "Al, by 0.08 Å", "adatom's_Hirshfeld_moment_muB": 0.0, "change_in_the_work_function_eV": -0.03, "atoms_around_the_adatom_A": "In 0.00 0.00 0.00; Al 0.01 1.67 -2.35; Al -1.45 -0.87 -2.34; Al 1.47 -0.87 -2.34; Al -2.82 1.61 -2.30; Al 2.84 1.61 -2.30; Al 0.01 -3.29 -2.30"}}, "clean_surface": {"work_function_eV": {"r²SCAN+rVV10": 4.14, "PBEsol": 4.09, "RPBE": 3.94}}, "free_atom": {"moment_muB": {"r²SCAN+rVV10": 1.0, "PBEsol": 1.0, "RPBE": 1.0}}, "run_times": ["r²SCAN+rVV10 relaxation of a bulk metal in the DFT code (1 atoms): 7 s on 8 vCPUs (AMD EPYC).", "r²SCAN+rVV10 relaxation of a clean slab (64 atoms): 74 s on 16 vCPUs (AMD EPYC).", "search for sites and paths on the learned potential PET-MAD-S v1.6.0 (65 atoms): 289 s on 8 vCPUs (AMD EPYC).", "r²SCAN+rVV10 single points that steer the search in the DFT code, 3 runs (65 atoms): 22 to 75 s each on 16 vCPUs (Intel Xeon, Intel Xeon 6975P-C).", "search for sites and paths on the learned potential PET-MAD-S v1.6.0, corrected to the DFT points so far, 2 runs (65 atoms): 127 to 289 s each on 8 vCPUs (Intel Xeon).", "r²SCAN+rVV10 points that settle a minimum, and its search for lower states, in the DFT code, 2 runs (65 atoms): 97 to 178 s each on 16 vCPUs (AMD EPYC, Intel Xeon).", "r²SCAN+rVV10 points that settle a saddle, and its search for lower states, in the DFT code (65 atoms): 186 s on 16 vCPUs (Intel Xeon).", "r²SCAN+rVV10 single point of a clean slab, with the search for lower states, in the DFT code (64 atoms): 85 s on 16 vCPUs (AMD EPYC).", "r²SCAN+rVV10 states of a free atom in the DFT code (1 atoms): 169 s on 8 vCPUs (AMD EPYC).", "r²SCAN+rVV10 single points for the adatom's vibrations in the DFT code, 2 runs (65 atoms): 103 to 119 s each on 16 vCPUs (AMD EPYC 9755).", "PBEsol relaxation of a bulk metal in the DFT code (1 atoms): 5 s on 8 vCPUs (AMD EPYC).", "PBEsol relaxation of a clean slab, 2 runs (64 atoms): 7 to 40 s each on 16 vCPUs (AMD EPYC).", "PBEsol single point of a clean slab, with the search for lower states, in the DFT code (64 atoms): 60 s on 16 vCPUs (AMD EPYC).", "PBEsol states of a free atom in the DFT code (1 atoms): 49 s on 8 vCPUs (AMD EPYC).", "PBEsol points that settle a minimum, and its search for lower states, in the DFT code, 2 runs (65 atoms): 84 to 151 s each on 16 vCPUs (Intel Xeon).", "PBEsol points that settle a saddle, and its search for lower states, in the DFT code (65 atoms): 77 s on 16 vCPUs (AMD EPYC).", "RPBE relaxation of a bulk metal in the DFT code (1 atoms): 6 s on 8 vCPUs (AMD EPYC).", "RPBE relaxation of a clean slab, 2 runs (64 atoms): 7 to 44 s each on 16 vCPUs (AMD EPYC).", "RPBE single point of a clean slab, with the search for lower states, in the DFT code (64 atoms): 57 s on 16 vCPUs (AMD EPYC).", "RPBE states of a free atom in the DFT code (1 atoms): 86 s on 8 vCPUs (AMD EPYC).", "RPBE points that settle a minimum, and its search for lower states, in the DFT code, 2 runs (65 atoms): 111 to 132 s each on 16 vCPUs (Intel Xeon).", "RPBE points that settle a saddle, and its search for lower states, in the DFT code (65 atoms): 70 s on 16 vCPUs (AMD EPYC)."]}